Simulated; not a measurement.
{"step": "cyclo[C(CCH)CCHCHCHCH]* → cyclo[CCCHCHCHCH]* + CHC*", "face": "Ru(10-15)", "about": "Part of a network of reactions for the thermal atomic layer deposition of Ru on itself. The slab was cut from the crystal at rev-vdW-DF2's lattice (a = 2.711, c = 4.276 Å), and is 7.2 Å thick, with its lowest 50% of atoms held. It has narrow (0001) terraces, between steps of both close-packed sorts. In rev-vdW-DF2's tests of this slab with Cl, CO and an adatom, a finer k-mesh than the energies' moved an energy of adsorption by up to 0.01 eV (0.6%), a wider cell (where the site was the same) by 0.01 eV (0.6%), and more held layers by 0.13 eV (7.0%), where the percentages are of those energies' mean size.", "method": "Plane-wave PAW DFT in our DFT code. rev-vdW-DF2 made the structures and vibrations, from starts that learned potentials proposed, and r²SCAN+rVV10, optB88-vdW and RPBE are single points on those structures. optB88-vdW is close kin to rev-vdW-DF2, so their agreement shows little, and RPBE has no dispersion, so it binds large fragments too weakly. A star marks what is adsorbed. Each fragment is alone in its cell on a clean face, where a film that grows is crowded and rough. Energies are electronic, with no zero-point energy unless they say so. The slab is Ru80, with its lowest 40 atoms held, in a cell of 1.35 nm² by 25 Å, with a dipole correction. Its k-mesh is 2×2 shifted for structures and 3×3 for energies, which are extrapolated from a Gaussian smearing of 0.2 eV. Each energy had a search for lower electronic states. rev-vdW-DF2's also tested for a magnet, and the other methods have spin only where it found one. Wavenumbers are with the slab held still, so by the reduced mass the stretch of a bond to one of its atoms is too low, by up to about half where that atom is much the lighter. Reactants and products are each at their lowest found, and apart, from runs that aren't among those timed here. Atoms count as bonded within 1.22 times the sum of their covalent radii plus 0.1 Å, and hollows of different stacking aren't told apart.", "search": "The learned potential PET-MAD began 18 scans and 40 guesses with the bonds half made, and refined the lowest, which it also tried at 24 other places. Another learned potential climbed from 32 copies of the lowest tops. DFT tried 1 of the lowest paths, and a lower one may exist. Moves between sites and conformers are taken to be faster than the step. One calculator jumped between all these structures, which is the likely cause of any warning on its trajectory's energy.", "known_errors": ["Against 15 barriers of small molecules on Ru, Rh, Ir and NiAl, derived from measurements (three are those of functionals that match molecular beams, one of them RPBE), the mean absolute error was 0.41 eV (46% of the mean size) in rev-vdW-DF2, 0.50 (55%) in r²SCAN+rVV10, 0.35 (39%) in optB88-vdW and 0.16 (18%) in RPBE. On average rev-vdW-DF2 put the 7 from the gas 0.56 eV (77%) too low, the 5 splittings on the surface 0.29 eV (31%) too low and the 3 recombinations 0.28 eV (22%) too high. In rev-vdW-DF2, 29 differences between them of over 0.2 eV (0.87 on average) were 58% off, and 86% had the right sign. So rev-vdW-DF2 missed our pass mark (0.2 eV and 25%, with differences under 50% off and 85% right in sign). RPBE met it. Trends between faces are barely tested. No measured case had a halogen, a precursor or a large ligand, or was on Mo or a silicide.", "A random 162 steps were searched again on PET-MAD alone, about three times as hard and from another seed. In rev-vdW-DF2 its top was over 0.1 eV lower (about 14% of a typical barrier) in 24, and that much higher in 11. Only 10 of the lower ones were converged saddles that lead to the products, and those were at most 0.5 eV lower.", "As a test of the program alone, VASP made r²SCAN+rVV10 single points on the same structures for 1099 steps of smaller fragments without spin. Its barriers differed from our DFT code's by a mean 0.004 eV (0.6% of their mean size), and by at most 0.03."], "outcome": "The top is a saddle that was converged on DFT's forces, with a negative curvature along its mode. DFT relaxations from its two sides gave the structures before and after it. Those could stop at 0.05 eV/Å, so either may be a shelf and no true minimum.", "top_above_the_reactants_eV": {"rev-vdW-DF2": 1.3, "r²SCAN+rVV10": 1.34, "optB88-vdW": 1.33, "RPBE": 1.3, "range": "0.04 eV, 3% of their mean size (0.04 eV without RPBE)"}, "reaction_energy_eV": {"rev-vdW-DF2": -0.08, "r²SCAN+rVV10": -0.04, "optB88-vdW": -0.08, "RPBE": -0.23, "range": "0.19 eV, 177% of their mean size (0.04 eV without RPBE)", "signs": "agree"}, "rates": {"about": "By transition-state theory, at kT/h over the highest in free energy of the top and the two sides, with no tunnelling, diffusion or count of equivalent paths. Where two fragments meet, a constant is per site, and is to be multiplied by both coverages. The adsorbate's atoms vibrate harmonically on a rigid slab, with imaginary modes and those under 50 cm⁻¹ raised to that, which understates the entropy of what is loosely bound.", "°C": [200, 300, 400], "forward": {"rev-vdW-DF2_zero_point_change_to_the_top_eV": -0.06, "rev-vdW-DF2_prefactor_over_the_top_at_300_°C_per_s": "1.1e+13", "log10_rate_constant_per_s": {"rev-vdW-DF2": [-0.2, 2.2, 3.9], "r²SCAN+rVV10": [-0.7, 1.8, 3.5], "optB88-vdW": [-0.5, 1.9, 3.6], "RPBE": [-0.3, 2.1, 3.8], "range": [0.5, 0.4, 0.4], "range_without_RPBE": [0.5, 0.4, 0.4]}}, "backward": {"rev-vdW-DF2_zero_point_change_to_the_top_eV": -0.01, "rev-vdW-DF2_prefactor_over_the_top_at_300_°C_per_s": "5.6e+12", "log10_rate_constant_per_s": {"rev-vdW-DF2": [-1.9, 0.7, 2.5], "r²SCAN+rVV10": [-1.9, 0.7, 2.5], "optB88-vdW": [-2.2, 0.5, 2.3], "RPBE": [-3.5, -0.7, 1.3], "range": [1.6, 1.4, 1.2], "range_without_RPBE": [0.3, 0.2, 0.2]}}}, "in_rev-vdW-DF2": {"apart": {"cyclo[C(CCH)CCHCHCHCH]*": "C to 2 Ru; C to 3 Ru (×2); C to 1 Ru (×5)", "cyclo[CCCHCHCHCH]*": "C to 2 Ru (×2); C to 1 Ru (×4)", "CHC*": "C to 3 Ru; C to 2 Ru"}, "along_the_path": {"before": {"eV_against_the_top_on_the_structures_mesh": -1.3, "parting_C3–C4_Å": 1.45, "bonded": "C to 2 Ru; C to 3 Ru (×2); C to 1 Ru (×5)"}, "top": {"eV_against_the_top_on_the_structures_mesh": 0.0, "parting_C3–C4_Å": 2.1, "bonded": "C to 2 Ru (×3); C to 3 Ru; C to 1 Ru (×3)"}, "after": {"eV_against_the_top_on_the_structures_mesh": -0.33, "parting_C3–C4_Å": 2.63, "bonded": "C to 2 Ru (×3); C to 3 Ru; C to 1 Ru (×3)"}}, "at_the_top": {"bonds_to_the_slab_Å": {"C1–Ru(s)": [2.06, 2.18], "C3–Ru(s)": [1.99, 2.1, 2.11], "C4–Ru(s)": [2.07, 2.39], "C5–Ru(s)": [2.09, 2.2], "C6–Ru(s)": [2.53], "C8–Ru(s)": [2.17], "C12–Ru(s)": [2.13]}, "own_bonds_Å": {"C1–C3": 1.42, "C4–C5": 1.43, "C5–C6": 1.43, "C6–C8": 1.45, "C8–C10": 1.44, "C4–C12": 1.45, "C10–C12": 1.44}, "bader_charge_e": -1.33, "bader_charges_e": {"C1": -0.31, "C3": -0.43, "C4": -0.2, "C5": -0.27, "C6": -0.08, "C8": -0.12, "C10": -0.09, "C12": -0.11}, "work_function_eV": {"clean": 4.87, "with_it": 4.37}, "d_band_centre_of_the_bonded_atoms_when_clean_eV": -1.45, "largest_move_of_a_slab_atom_Å": 0.16, "wavenumbers_cm-1": "224i 120 205 231 243 258 330 370 407 441 469 514 530 564 598 621 699 717 742 801 849 899 932 936 1002 1006 1104 1123 1166 1260 1292 1322 1363 1399 2969 3013 3047 3059 3090", "structure_Å": "C1 0.00 0.00 0.63; H2 -0.43 0.59 1.45; C3 -0.73 -1.08 0.07; C4 0.11 -2.94 0.57; C5 -0.46 -4.24 0.47; C6 0.23 -5.32 1.09; H7 -0.23 -6.31 1.22; C8 1.47 -5.06 1.80; H9 1.89 -5.85 2.42; C10 1.87 -3.71 2.05; H11 2.66 -3.52 2.78; C12 1.06 -2.59 1.60; H13 1.04 -1.66 2.16; Ru(s) -0.43 0.32 -1.48; Ru(s) 1.85 0.47 -0.13; Ru(s) -0.10 -2.41 -1.42; Ru(s) -2.57 -1.35 -0.64; Ru(s) 2.29 -2.23 -0.10; Ru(s) 0.19 -5.17 -1.43; Ru(s) -2.22 -4.10 -0.65; Ru(s) 2.57 -4.94 -0.06"}}, "run_times": ["a search for a fragment's poses with the learned potential PET-MAD (93 atoms): 1,046 s on 16 vCPUs (Intel Xeon).", "a search for a step's saddles with the learned potential PET-MAD (93 atoms): 2,081 s on 16 vCPUs (Intel Xeon).", "rev-vdW-DF2 search for a saddle and its ends in our DFT code, with the learned potential PET-MAD choosing the steps (93 atoms): 642 s on 16 vCPUs (AMD EPYC).", "rev-vdW-DF2 relaxation of a slab in our DFT code (80 atoms): 45 s on 16 vCPUs (AMD EPYC).", "rev-vdW-DF2 single point on a slab in our DFT code, with a search for lower electronic states, 3 runs (80 to 93 atoms): 31 to 575 s each on 16 vCPUs (AMD EPYC, Intel Xeon).", "r²SCAN+rVV10 single point on a slab in our DFT code, with a search for lower electronic states, 2 runs (80 to 93 atoms): 170 to 809 s each on 16 vCPUs (AMD EPYC, Intel Xeon).", "optB88-vdW single point on a slab in our DFT code, with a search for lower electronic states, 2 runs (80 to 93 atoms): 45 to 63 s each on 16 vCPUs (AMD EPYC).", "RPBE single point on a slab in our DFT code, with a search for lower electronic states, 2 runs (80 to 93 atoms): 39 to 65 s each on 16 vCPUs (AMD EPYC, Intel Xeon).", "searches for saddles and their ends with a learned potential, and not DFT (93 atoms): 22 s on one shared H100.", "rev-vdW-DF2 force constants of an adsorbate by finite differences in our DFT code, 3 runs (93 atoms): 528 to 925 s each on 16 vCPUs (AMD EPYC, Intel Xeon)."]}